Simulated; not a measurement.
{"formula": "MgHg2Se3", "space_group": "Imm2", "property": "point defect", "of": {"defect": "Li on Mg's site"}, "method": {"name": "DD-RSH-CAM supercell at one k-point, with the atoms held where r²SCAN+rVV10 left them after a search in PBEsol, and corrected for its size", "program": "VASP 6.6.1, with our DFT code for the band gap and the permittivities, and pydefect 0.10.1 for the correction", "known_error": "Four deep acceptors' levels were 0.4 to 1.2 eV deeper than measured."}, "notes": ["Those differ slightly, which adds to the error of any difference between the runs, and can by itself fail a check.", "Only the nearest neighbours are listed, so longer bonds may be left out.", "A shallow level's depth isn't the hybrid's own, since the model takes its mass and permittivity from the study in r²SCAN."], "caution": "Some of these results are doubtful; see the notes after them.", "values": {"host_band_gap_eV": 1.33, "stable_charges": [0, -1], "transition_levels": [{"charges": "0/-1", "above_valence_band_eV": 0.03, "below_conduction_band_eV": 1.3, "kind": "shallow acceptor"}]}, "structure": {"cell": {"a": 4.314, "b": 12.865, "c": 6.041}, "sites": [["Mg", "2a", 0, 0, 0], ["Hg", "4d", 0, 0.3343, 0.0058], ["Se", "2b", 0, 0.5, 0.2712], ["Se", "4d", 0, 0.1619, 0.2479]], "relaxed_in": "r²SCAN+rVV10", "starting_structure": "a calculated one from the Alexandria database"}, "ground_state": {"method": "r²SCAN+rVV10", "program": "our DFT code", "energy_above_hull_meV_per_atom": 36, "magnetic_order": "none"}, "notes_on_the_results": {"notes": ["Charges from +1 to −1 were calculated, in a supercell of 48 atoms whose images lie 10.5 Å apart. There, at one mean-value k-point, away from Γ, VASP relaxed ten defect structures with PBEsol, and then, with r²SCAN+rVV10, the best at each charge that the defect held. A relaxation stops, often at its first step in the second functional, once it is predicted to gain under 4 meV more in the first or 8 meV in the second, and that gain is counted. One that runs out of steps may have up to 50 meV left. The size correction (after Kumagai and Oba) uses a static permittivity of 14.3 to 16.9 by axis, from our DFT code's perturbation theory with r²SCAN. That functional gives this crystal a direct gap of only 0.53 eV, so the permittivity is a rough one, from a coarse k-mesh that avoids the points of high symmetry.", "VASP then ran DD-RSH-CAM on three of the defect's structures and on the perfect cell, with the atoms held. Those are the states that were stable in r²SCAN or might become so, and the hybrid hasn't tested any other charge. The valence-band top is the perfect cell's highest level, moved by r²SCAN's step from its k-point to the true top, and the gap of 1.3 eV is DD-RSH-CAM's by our DFT code. These values leave out spin–orbit coupling, which narrows the ground state's gap by 0.08 eV. DD-RSH-CAM's share of exact exchange falls from 100% at short range to 12% at long range, which is the inverse of the crystal's electronic permittivity, and is half way between at 0.4 Å.", "As the Fermi level rises through the gap, the defect's charge goes from 0 to −1. (0/−1) is shallow: no deeper state of its hole was found, and a hydrogen-like model with a calculated band mass of 0.51 free-electron masses binds it by roughly 0.03 eV. No positive state was found to be stable in the gap (though the crossing (+1/−1) lies only 0.02 eV inside the valence band).", "Counting from the valence-band top, the study from r²SCAN+rVV10's energies, in HSE06's gap of 1.0 eV, has (0/−1) shallow, about 0.03 eV from the valence-band top by a hydrogen-like model.", "At a charge of −1, it has 4 Se at 2.49 Å, where Mg had 4 Se at 2.56 Å.", "In DD-RSH-CAM some of the charge is in a band at a charge of 0, so that state is left out.", "These further numbers aren't settled. A state at a charge of 0 isn't counted, since some of the charge is in a band. If it is counted, then by DD-RSH-CAM's own states, at +1, 0 and −1, (0/−1) lies 0.07 eV above the valence-band top. The energy of so spread a hole depends on the cell. At its one k-point, the perfect crystal's highest filled level lies 0.31 eV below the valence-band top, and the hole gains up to 0.20 eV by exchange with itself.", "The remaining notes are on the crystal's structure and ground state.", "In r²SCAN+rVV10, a gap as narrow as this crystal's is often half the real one, or less."]}, "run_times": {"this_property": ["Our DFT code, r²SCAN DFPT permittivity and Born charges with their ground state (6 atoms, 240 k-points, further k-points of its own for the field's response): 74 s on 16 vCPUs (Intel Xeon).", "Our DFT code, RPA@r²SCAN dielectric matrix at one q-point with its ground state (6 atoms, 9 k-points, 699 empty bands, 150 eV screening cutoff): 27 s on 16 vCPUs (AMD EPYC).", "Our DFT code, DD-RSH-CAM single point (6 atoms, 135 k-points): 44 s on 16 vCPUs (AMD EPYC).", "Our DFT code, r²SCAN single point, 2 runs (6 atoms): 7 s (72 k-points) and 12 s (240 k-points) on 4 vCPUs (Intel Xeon 6975P-C).", "Our DFT code, r²SCAN single point with band energies, 2 runs (6 atoms, 135 k-points): 13 s (bands at 4 k-points) and 34 s (bands at 136 k-points) on 4 vCPUs.", "Our DFT code, HSE06 single point (6 atoms, 135 k-points): 59 s on 16 vCPUs (AMD EPYC).", "Our DFT code, r²SCAN single point with band energies (6 atoms, 135 k-points, bands at 4 k-points): 7 s on 4 vCPUs (AMD EPYC).", "Our DFT code, r²SCAN DFPT permittivity and Born charges with their ground state (6 atoms, 48 k-points): 3.3 min on 4 vCPUs (Intel Xeon 6975P-C).", "Our DFT code, r²SCAN DFPT Γ-point phonons with their ground state (6 atoms, 48 k-points): 7.2 min on 4 vCPUs (AMD EPYC).", "pydefect, finite-size charge corrections, 11 runs: 2 to 4 s each on 4 vCPUs (AMD EPYC), summing to 29 s.", "Its runs, timed or not, include those on the perfect crystal, and the semilocal search for the defect's structures."]}}